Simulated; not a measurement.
{"material": "Fm-3m YSe(100) on Fm-3m Cu(100)", "family": "joints between two conductors", "design": {"substrate": "Cu", "film": "YSe", "fit": 1}, "method": "One abrupt interface between two stoichiometric slabs in vacuum, at 0 K, with the film strained to the substrate. Indices are on the axes of each space group's standard setting. Each crystal was relaxed beforehand in r²SCAN+rVV10 in VASP. The learned potential PET-MAD ranked its faces and endings, and with D3 chose the arrangement, and but for magnetic metals and some other magnets set the film's thinning and inner displacements and each slab's far face, which DFT holds as they are. r²SCAN+rVV10 in our DFT code (PAW, 480 eV, dipole correction) relaxed up to 6 Å on each side of the interface, and the same atoms of each slab alone, for up to three pairs of endings. The values are those of the pair with the highest work of separation less the cost of its two cuts, which is the potential's less what the bare slabs gain in DFT.", "check_against_measurements": {"summary": "The works were compared with published values for 30 pairs. The 6 pairs of solid elements, whose values rest on estimated surface energies, were 0.27 J/m² off (root mean square), but the 24 of a metal on a carbide, nitride or boride, mostly measured as liquid drops and then raised by 28% (the median by which the solid metals' calculated surface energies exceed their liquids' measured surface tensions), were 1.3 J/m² too high on average, and their differences hardly beat predicting none (1.15 against 1.26 J/m²). The work functions of 41 faces, nearly all of elements, were 0.31 eV off, and 0.11 eV too low on average. Works between other compounds, and the distance, are unchecked. About a fifth of the library was added after this comparison: most of its magnets, ordered alloys and semimetals, every crystal of over 24 atoms, and those with Pr, Nd or a noble gas.", "properties": {"work of separation": {"bar": "missed, with an error in a change of 1.18 J/m², against a bar of 0.45 and 1.44 for predicting no change", "least_change_taken_as_resolved": "1.45 J/m²"}, "contact potential": {"bar": "missed, with an error in a change of 0.41 eV, against a bar of 0.30 and 0.82 for predicting no change", "least_change_taken_as_resolved": "0.45 eV"}}}, "warnings": ["Nothing tests how far the two crystals would react in time, or whether this interface could be grown. Other faces, endings or oxygen contents can give very different values."], "substrate": {"formula": "Cu", "space_group": "Fm-3m", "lattice_lengths_A": [3.569, 3.569, 3.569], "face": "(100)", "cells_in_the_ending": 1, "outer_planes_before_relaxing": "Cu, Cu at 1.8 Å", "bare_work_function_eV": 4.6}, "film": {"formula": "YSe", "space_group": "Fm-3m", "lattice_lengths_A": [5.742, 5.742, 5.742], "face": "(100)", "cells_in_the_ending": 1, "outer_planes_before_relaxing": "YSe, YSe at 2.9 Å", "on_the_relaxed_bare_face": "each element's outermost atom lies at a depth of 0.0 Å for Se and 0.5 Å for Y", "note": "The lattice lengths are the unstrained crystal's, and the bare levels the strained film's.", "bare_work_function_eV": 2.8}, "fit": "2 cells of YSe(100) on 5 of Cu(100), with [010] along [01-3], in 31.9 Å² and 55 atoms; the film is strained by −1.7% and −1.7% in the plane and +0.5% along its normal", "values": {"work_of_separation_J_per_m2": 1.6, "shortest_distance_across_A": 2.64, "contact_potential_eV": -1.8}, "standard_errors": {}, "definitions": {"work_of_separation_J_per_m2": "The energy to part the interface into two relaxed slabs, with the film still strained.", "shortest_distance_across_A": "The shortest distance between an atom of the substrate and one of the film.", "contact_potential_eV": "The film's work function less the substrate's, on the bare faces that join."}, "search": ["the learned potential PET-MAD, with D3's dispersion, relaxed 32 placings, and has a work of separation of 1.75 J/m² for this one", "YSe ends, before relaxing and in one cell of its face, in YSe, YSe at 2.9 Å"], "other_endings": [], "bonding": "shortest distance across 2.64 Å (Y–Cu, the film's atom first); contacts within 1.17 times their covalent radii and 0.7 Å of both atoms' shortest: Y–Cu 18.8 per nm² at 2.64–3.19 Å", "structure": {"cell_A": [[2.524, 5.048, 0.0], [-5.048, 2.524, 0.0], [0.0, 0.0, 38.4]], "symbols": "Cu Cu Cu Cu Cu Cu Cu Cu Cu Cu Cu Cu Cu Cu Cu Cu Cu Cu Cu Cu Cu Cu Cu Cu Cu Cu Cu Cu Cu Cu Cu Cu Cu Cu Cu Y Se Y Se Y Se Y Se Y Se Y Se Y Se Y Se Y Se Y Se", "substrate_atoms": 35, "positions_from_the_learned_potential_A": [[-2.52, 2.52, 6.58], [-1.26, 3.78, 8.29], [-2.52, 2.52, 10.07], [-1.26, 3.79, 11.82], [-2.53, 2.53, 13.57], [-1.27, 3.8, 15.36], [-2.54, 2.56, 17.13], [-2.52, 5.05, 6.58], [-1.26, 6.31, 8.29], [-2.52, 5.05, 10.07], [-1.26, 6.31, 11.82], [-2.52, 5.05, 13.57], [-1.25, 6.28, 15.35], [-2.51, 5.08, 17.27], [-2.52, 7.57, 6.58], [-3.79, 3.78, 8.29], [-5.05, 2.52, 10.07], [-3.79, 3.79, 11.82], [-5.04, 2.52, 13.59], [-3.75, 3.81, 15.32], [-0.0, 0.02, 16.94], [0.0, 2.52, 6.58], [1.26, 3.78, 8.29], [0.0, 2.52, 10.07], [1.26, 3.79, 11.82], [-0.0, 2.53, 13.57], [1.25, 3.76, 15.34], [-0.03, 2.49, 17.06], [0.0, 5.05, 6.58], [-1.26, 1.26, 8.29], [0.0, 5.05, 10.07], [-1.26, 1.26, 11.82], [0.0, 5.04, 13.57], [-1.3, 1.28, 15.31], [0.03, 5.03, 17.14], [-0.76, 3.65, 31.39], [-3.29, 4.91, 31.82], [-3.29, 4.91, 28.83], [-0.76, 3.65, 28.66], [-0.76, 3.65, 25.87], [-3.29, 4.91, 25.87], [-3.28, 4.91, 23.06], [-0.76, 3.64, 22.88], [-0.82, 3.62, 19.53], [-3.29, 4.95, 20.18], [-4.55, 2.39, 31.39], [-2.02, 1.12, 31.82], [-2.03, 1.12, 28.83], [-4.55, 2.38, 28.66], [-4.55, 2.39, 25.87], [-2.03, 1.13, 25.87], [-2.03, 1.12, 23.07], [-4.55, 2.39, 22.88], [-4.5, 2.4, 19.53], [-2.03, 1.08, 20.22]], "relaxed_positions_A": [[-2.52, 2.52, 6.58], [-1.26, 3.78, 8.29], [-2.52, 2.52, 10.07], [-1.26, 3.79, 11.82], [-2.52, 2.53, 13.61], [-1.26, 3.8, 15.41], [-2.53, 2.54, 17.18], [-2.52, 5.05, 6.58], [-1.26, 6.31, 8.29], [-2.52, 5.05, 10.07], [-1.26, 6.31, 11.82], [-2.52, 5.05, 13.61], [-1.24, 6.29, 15.39], [-2.48, 5.08, 17.25], [-2.52, 7.57, 6.58], [-3.79, 3.78, 8.29], [-5.05, 2.52, 10.07], [-3.79, 3.79, 11.82], [-5.04, 2.52, 13.63], [-3.75, 3.8, 15.37], [0.01, 0.01, 17.0], [0.0, 2.52, 6.58], [1.26, 3.78, 8.29], [0.0, 2.52, 10.07], [1.26, 3.79, 11.82], [0.0, 2.53, 13.61], [1.26, 3.77, 15.39], [0.0, 2.49, 17.12], [0.0, 5.05, 6.58], [-1.26, 1.26, 8.29], [0.0, 5.05, 10.07], [-1.26, 1.26, 11.82], [0.0, 5.04, 13.61], [-1.28, 1.28, 15.36], [0.04, 5.03, 17.18], [-0.8, 3.64, 31.45], [-3.33, 4.9, 31.88], [-3.33, 4.9, 28.89], [-0.81, 3.64, 28.71], [-0.81, 3.64, 25.92], [-3.33, 4.91, 25.92], [-3.33, 4.91, 23.05], [-0.81, 3.64, 22.93], [-0.86, 3.63, 19.59], [-3.35, 4.93, 20.2], [-4.59, 2.38, 31.45], [-2.07, 1.12, 31.88], [-2.07, 1.11, 28.89], [-4.59, 2.38, 28.71], [-4.59, 2.38, 25.92], [-2.07, 1.12, 25.92], [-2.07, 1.12, 23.06], [-4.59, 2.38, 22.93], [-4.59, 2.4, 19.6], [-2.09, 1.1, 20.22]], "largest_force_eV_per_A": 0.022}, "run_times": ["structure search with the learned potential PET-MAD and D3 (55 atoms): 76 s on 16 vCPUs (AMD EPYC).", "r²SCAN+rVV10 relaxation of a slab in our DFT code, 3 runs (20 to 55 atoms): 41 to 129 s each on 16 vCPUs (AMD EPYC, Intel Xeon).", "r²SCAN+rVV10 single point of a slab in our DFT code, 3 runs (20 to 55 atoms): 38 to 97 s each on 16 vCPUs (AMD EPYC, Intel Xeon)."]}